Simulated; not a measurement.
{"formula": "Ti2Pd2GaBi", "space_group": "I-42d", "property": "band gap", "method": {"name": "HSE06, without phonons or spin–orbit coupling, but for the values that name the coupling", "program": "dft", "known_error": "In our tests on nine compounds of Pd, Pt or Ir without moments, none an oxide, fluoride or chloride, HSE06 missed the measured gap by 0.3 eV on average, either way."}, "notes": ["The change that spin–orbit coupling makes to the gap is from HSE06 made self-consistent with it."], "structure": {"cell": {"a": 6.145, "c": 12.204}, "sites": [["Ti", "8c", 0, 0, 0.2426], ["Pd", "8d", 0.2318, 0.25, 0.125], ["Ga", "4a", 0, 0, 0], ["Bi", "4b", 0, 0, 0.5]], "relaxed_in": "r²SCAN", "starting_structure": "a calculated one from the Open Quantum Materials Database"}, "values": {"band_gap_eV": 0.69, "gap_type": "direct", "valence_top_at": "Γ", "conduction_bottom_at": "Γ", "least_direct_gap_eV": 0.69, "band_gap_with_spin_orbit_eV": 0.67, "least_direct_gap_with_spin_orbit_eV": 0.67}, "ground_state": {"method": "r²SCAN", "program": "dft", "energy_above_hull_meV_per_atom": 36, "band_gap_eV": 0.52, "band_gap_with_spin_orbit_eV": 0.5, "magnetic_order": "none"}, "notes_on_the_results": {"notes": ["The coupling changes the ground state's gap by at most a third, and on average narrows its direct gaps by under a third of the least one, so the bands are taken not to be inverted by it."]}, "run_times": {"this_property": ["HSE06 single point with band energies (12 atoms, 75 k-points, bands at 4 k-points): 31 s on 16 vCPUs (AMD EPYC).", "HSE06+SOC single point with band energies (12 atoms, 75 k-points, bands at 1 k-point): 2.8 min on 32 vCPUs (AMD EPYC).", "Together these used 98 vCPU-minutes."]}}